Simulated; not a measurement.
{"formula": "Ba2Nb2O7", "space_group": "Cmc2_1", "property": "point defect", "of": {"defect": "interstitial Nb"}, "method": {"name": "HSE06 supercell at one k-point, with the atoms held where r²SCAN left them after a search in PBEsol, and corrected for its size", "program": "VASP 6.6.1, with our DFT code for the band gap and the permittivities, and pydefect 0.10.1 for the correction"}, "notes": ["Charges from +5 to +1 were calculated, in a supercell of 88 atoms whose images lie 10.0 Å apart. There, at one mean-value k-point, away from Γ, VASP relaxed 14 defect structures with PBEsol, and then, with r²SCAN, the best at each charge that the defect held. A relaxation stops, often at its first step in the second functional, once it is predicted to gain under 4 meV more in the first or 8 meV in the second, and that gain is counted. One that runs out of steps may have up to 50 meV left. The size correction (after Kumagai and Oba) uses a static permittivity of 25 to 195 by axis.", "Each charge's spin was chosen at a k-point that splits degenerate levels, and in PBEsol unless another came close there, so a higher one may be the true one. Only its likeliest places were calculated, so a lower one may have been missed. Only the nearest neighbours are listed, so longer bonds may be left out.", "In such a compound of Nb, HSE06's gap may be too wide as well as too narrow, and the levels' depths err with it.", "The remaining notes are on the crystal's structure and ground state.", "In a wide-gap oxide of Ti, V, Nb, Ta, Mo or W, the gap in r²SCAN is typically 0 to 15% below the measured edge of absorption, by our tests."], "caution": "Some of these results are doubtful; see the notes after them.", "structure": {"cell": {"a": 4.018, "b": 27.277, "c": 6.019}, "sites": [["Ba", "4a", 0, 0.0514, 0], ["Ba", "4a", 0, 0.2008, 0.4276], ["Nb", "4a", 0, 0.3364, 0.451], ["Nb", "4a", 0, 0.4389, 0.9934], ["O", "4a", 0, 0.0531, 0.5242], ["O", "4a", 0, 0.1527, 0.9833], ["O", "4a", 0, 0.2873, 0.6632], ["O", "4a", 0, 0.2968, 0.2116], ["O", "4a", 0, 0.3906, 0.7828], ["O", "4a", 0, 0.403, 0.2788], ["O", "4a", 0, 0.4941, 0.7899]], "relaxed_in": "r²SCAN", "starting_structure": "a guess, made by putting other elements into another crystal's structure, and relaxing or resizing it with learned potentials"}, "values": {"host_band_gap_eV": 4.26, "stable_charges": [5, 3, 2, 1, 0], "further_charges_may_be_stable": true, "transition_levels": [{"charges": "+5/+3", "above_valence_band_eV": 3.51, "below_conduction_band_eV": 0.75}, {"charges": "+3/+2", "above_valence_band_eV": null, "below_conduction_band_eV": null}, {"charges": "+2/+1", "above_valence_band_eV": null, "below_conduction_band_eV": null}, {"charges": "+1/0", "above_valence_band_eV": null, "below_conduction_band_eV": null}]}, "ground_state": {"method": "r²SCAN", "program": "our DFT code", "energy_above_hull_meV_per_atom": 10, "magnetic_order": "none"}, "notes_on_the_results": {"notes": ["VASP then ran HSE06 on six of the defect's structures and on the perfect cell, with the atoms held. Those are the states that were stable in r²SCAN or might become so, with any other spin that lay lowest in PBEsol but that neither of the two could hold, and the hybrid hasn't tested any other charge. The valence-band top is the perfect cell's highest level, moved by r²SCAN's step from its k-point to the true top, and the gap of 4.3 eV is HSE06's by our DFT code.", "A carrier is widely spread in the hybrid. In so small a cell its exchange with itself and the size correction then make its level too deep, so that isn't settled.", "As the Fermi level rises through the gap, the defect's charge goes from +5 to +3, then +2, then +1, then 0. (+5/+3) lies 3.51 eV above the valence-band top and 0.75 eV below the conduction-band bottom. It takes more than one electron at once, but there the charge +4 lies 0.07 eV higher, so near that a negative U isn't shown. (+3/+2) isn't settled, and came out 3.83 eV above the valence-band top and 0.43 eV below the conduction-band bottom. (+2/+1) isn't settled, and came out 3.96 eV above the valence-band top and 0.30 eV below the conduction-band bottom. (+1/0) isn't settled: at a charge of 0, its electron might trap itself in so polar a crystal, and no distortion that would trap it was calculated. It isn't known whether the defect can turn negative.", "Counting from the valence-band top, the study from r²SCAN's energies, in the same gap, has (+5/+4) at 3.47 eV; (+4/+3) at 3.70 eV; (+3/+2) at 3.95 eV; (+2/+1) not settled; (+1/0) not settled. Not all of that study's levels are settled.", "At a charge of +3, it has 6 O at 1.99 to 2.16 Å, and 2 Ba atoms have moved 0.9 to 1.1 Å away from it. At a charge of +2, with one unpaired electron and 58% of the atoms' spin on three Nb, it has 6 O at 1.99 to 2.15 Å, and 3 Ba atoms have moved 0.9 to 1.1 Å away from it. At a charge of +1, it has 6 O at 1.97 to 2.14 Å, and 4 Ba atoms have moved 0.8 to 1.1 Å off their sites. At a charge of +5, it has 7 O at 1.98 to 2.31 Å, and 3 Ba atoms have moved 0.9 to 1.0 Å away from it.", "At a charge of +1, HSE06 leaves a force of 0.8 eV/Å, net of any in the perfect cell, on an atom, so that state might gain up to some tenths of an eV by relaxing. At a charge of +1 a carrier has a wide orbital, which in so small a cell gains up to 0.10 eV too much by exchange with itself, so it may be bound that much less.", "Where Nb has a partly filled d or f shell, its levels are less sure, since its structures and spins come from semilocal functionals, and a hybrid too can misplace such a shell. At a charge of +5 the correction for the cell's size is 0.6 eV. It takes the charge as a point, and hasn't been tested here at so high a charge, so what rests on that state is less sure than usual."], "on_the_method": {"known_error": "This sort of defect wasn't checked systematically, but donors' levels deeper than 0.1 eV were 0.3 eV from measured ones on average, and anion vacancies' 0.5 eV."}}, "run_times": {"this_property": ["Our DFT code, r²SCAN single point (22 atoms, 40 k-points): 19 s on 4 vCPUs (AMD EPYC).", "Our DFT code, HSE06 single point (22 atoms, 36 k-points): 82 s on 16 vCPUs (AMD EPYC).", "Our DFT code, r²SCAN single point with band energies (22 atoms, 100 k-points, bands at 4 k-points): 35 s on 4 vCPUs (AMD EPYC).", "Our DFT code, r²SCAN DFPT Γ-point phonons, permittivity and Born charges with their ground state (22 atoms, 40 k-points, further k-points of its own for the field's response): 1.8 min on 16 vCPUs (AMD EPYC).", "Our DFT code, r²SCAN DFPT Γ-point phonons with their ground state (22 atoms, 120 k-points): 3.3 min on 16 vCPUs (AMD EPYC).", "pydefect, finite-size charge corrections, 31 runs: 2 to 16 s each on 4 vCPUs, summing to 2.0 min.", "Its runs, timed or not, include those on the perfect crystal, and the semilocal search for the defect's structures."]}}